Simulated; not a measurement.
{"formula": "Cs3ZnH5", "space_group": "I4/mcm", "property": "point defect", "of": {"defect": "Sr on Cs's site", "site": ["Cs", "8h", 0.1781, 0.6781, 0]}, "method": {"name": "HSE06 supercell at one k-point, with the atoms held where r²SCAN left them after a search in PBEsol, and corrected for its size", "program": "VASP 6.6.1, with our DFT code for the band gap and the permittivities, and pydefect 0.10.1 for the correction"}, "notes": ["Charges from +1 to −1 were calculated, in a supercell of 72 atoms whose images lie 11.7 Å apart. There, at one mean-value k-point, away from Γ, VASP relaxed twelve defect structures with PBEsol, and then, with r²SCAN, the best at each charge that the defect held. A relaxation stops, often at its first step in the second functional, once it is predicted to gain under 4 meV more in the first or 8 meV in the second, and that gain is counted. One that runs out of steps may have up to 50 meV left. The size correction (after Kumagai and Oba) uses a static permittivity of 8.0 to 8.6 by axis. Of two sites it is on the one that is lowest at a charge of +1, by 0.27 eV in PBEsol. Its other charges were started only there, and on another site its levels may differ.", "Only the nearest neighbours are listed, so longer bonds may be left out.", "The remaining notes are on the crystal's structure and ground state.", "The gap in r²SCAN is typically 20 to 30% too narrow, by our tests."], "caution": "Some of these results are doubtful; see the notes after them.", "structure": {"cell": {"a": 8.246, "c": 12.206}, "sites": [["Cs", "4a", 0, 0, 0.25], ["Cs", "8h", 0.1781, 0.6781, 0], ["Zn", "4b", 0, 0.5, 0.25], ["H", "4c", 0, 0, 0], ["H", "16l", 0.1149, 0.6149, 0.3297]], "relaxed_in": "r²SCAN", "starting_structure": "a calculated one from the Materials Project"}, "values": {"host_band_gap_eV": 3.71, "stable_charges": [1, 0, -1], "transition_levels": [{"charges": "+1/0", "above_valence_band_eV": 3.61, "below_conduction_band_eV": 0.1, "kind": "shallow donor"}, {"charges": "0/-1", "above_valence_band_eV": 3.64, "below_conduction_band_eV": 0.06}]}, "ground_state": {"method": "r²SCAN", "program": "our DFT code", "energy_above_hull_meV_per_atom": 0, "magnetic_order": "none"}, "notes_on_the_results": {"notes": ["VASP then ran HSE06 on three of the defect's structures and on the perfect cell, with the atoms held. Those are the states that were stable in r²SCAN or might become so, and the hybrid hasn't tested any other charge. The valence-band top is the perfect cell's highest level, moved by r²SCAN's step from its k-point to the true top, and the gap of 3.7 eV is HSE06's by our DFT code.", "As the Fermi level rises through the gap, the defect's charge goes from +1 to 0, then −1. (+1/0) is shallow: no deeper state of its electron was found, and a hydrogen-like model with a calculated band mass of 0.53 free-electron masses binds it by roughly 0.1 eV. (0/−1) lies 3.64 eV above the valence-band top and 0.06 eV below the conduction-band bottom.", "Counting from the valence-band top, the study from r²SCAN's energies, in the same gap, has (+1/0) shallow, about 0.1 eV from the conduction-band bottom by a hydrogen-like model.", "At a charge of +1, it has 8 H at 2.50 to 2.96 Å and 2 Zn at 3.32 to 3.35 Å, where Cs had 8 H at 3.03 to 3.23 Å and 2 Zn at 3.69 Å, and 6 H atoms have moved 0.7 Å towards the defect's site. At a charge of −1, it has 4 H at 2.57 to 3.06 Å and 2 Zn at 3.82 Å, where Cs had 8 H at 3.03 to 3.23 Å and 2 Zn at 3.69 Å (of which 4 H are now 3.54 to 3.60 Å away).", "In HSE06 some of the charge is in a band at a charge of 0, so that state is left out.", "At a charge of −1 the extra electrons spread widely from each of the search's usual starting structures that settled in PBEsol, whose conduction band lies too low. So four distorted starting structures were relaxed again at a k-point where that band lies 0.49 eV higher. The lowest structure that kept those electrons localised was relaxed in r²SCAN at the usual k-point, and kept them there too.", "These further numbers aren't settled. A state at a charge of 0 isn't counted, since some of the charge is in a band. If it is counted, then by HSE06's own states, at +1, 0 and −1, (+1/0) lies 0.21 eV below the conduction-band bottom. The energy of so spread an electron depends on the cell. At its one k-point, the perfect crystal's lowest empty level lies 0.13 eV above the conduction-band bottom, and the electron gains up to 0.08 eV by exchange with itself.", "A shallow level's depth isn't the hybrid's own, since the model takes its mass and permittivity from the study in r²SCAN. The level (0/−1) lies so near the conduction-band bottom that the charge −1 may not be stable. HSE06 often makes so wide a gap too narrow, by a few tenths of an eV or, in the widest, by over 2 eV, so levels may lie further from one edge or both than is given, and one just inside the true gap may be missed."], "on_the_method": {"known_error": "Twenty donors' levels were 0.13 eV from measured ones on average, but the eight deeper than 0.1 eV were 0.3 off and the worst 1.2."}}, "run_times": {"this_property": ["Our DFT code, r²SCAN single point (18 atoms, 3×3×3 k-mesh): 7 s on 4 vCPUs (AMD EPYC).", "Our DFT code, HSE06 single point (18 atoms, 16 k-points): 36 s on 16 vCPUs (AMD EPYC).", "Our DFT code, r²SCAN single point with band energies (18 atoms, 75 k-points, bands at 4 k-points): 10 s on 4 vCPUs (AMD EPYC).", "Our DFT code, r²SCAN DFPT Γ-point phonons, permittivity and Born charges with their ground state (18 atoms, 3×3×3 k-mesh, further k-points of its own for the field's response): 28 s on 16 vCPUs (AMD EPYC).", "pydefect, finite-size charge corrections, 14 runs: 2 to 3 s each on 4 vCPUs, summing to 30 s.", "Its runs, timed or not, include those on the perfect crystal, and the semilocal search for the defect's structures."]}}